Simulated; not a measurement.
{"formula": "YCo2SnC", "space_group": "Cmcm", "property": "Bader charges", "method": {"name": "r²SCAN, with Bader's analysis of the density", "program": "our DFT code", "known_error": "In our tests on over 100 crystals, our DFT code's and VASP's mean charges of an element differed by 0.01 e in the median, and by about 0.3 e at most, in perchlorates, where our DFT code's match a calculation with all the electrons."}, "notes": ["A Bader charge is not an oxidation state: in a salt it's usually smaller, and in an alloy it also counts how the atoms share the space.", "Our own script averages the atoms' charges, and gives any maximum of the density on a bond between two like atoms of a non-metal or metalloid to those atoms.", "Electrons between the atoms, as in an electride, count as an atom's unless the density has a maximum there.", "The values leave out spin–orbit coupling.", "The remaining notes are on the crystal's structure and ground state.", "r²SCAN puts the magnetic metals Cr, Fe and Co too low in energy beside many of their compounds, so one that has been made can seem unstable, most of all where that element is among its competing phases."], "structure": {"cell": {"a": 3.892, "b": 11.185, "c": 7}, "sites": [["Y", "4c", 0, 0.4537, 0.25], ["Co", "8f", 0, 0.149, 0.0573], ["Sn", "4c", 0, 0.7315, 0.25], ["C", "4a", 0, 0, 0]], "relaxed_in": "r²SCAN", "starting_structure": "a calculated one, made by putting other elements into a structure from the Materials Project or the Crystallography Open Database and relaxing it with the learned potential PET-OMat"}, "values": {"mean_charges_e": {"Y": 1.84, "Co": -0.2, "Sn": -0.2, "C": -1.24}, "mean_basin_volumes_Å3": {"Y": 14.5, "Co": 14.0, "Sn": 20.7, "C": 13.1}}, "ground_state": {"method": "r²SCAN", "program": "our DFT code", "energy_above_hull_meV_per_atom": 91, "magnetic_order": "none"}, "run_times": {"this_property": ["Our DFT code, r²SCAN single point with Bader charges (10 atoms, 540 k-points): 54 s on 4 vCPUs (Intel Xeon)."]}}